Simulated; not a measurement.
{"formula": "CeNdGeCl2", "space_group": "P3m1", "property": "refractive index and optical absorption", "method": {"name": "r²SCAN+rVV10 by independent particles, moved to HSE06's gap, without excitons, local fields, phonons or spin–orbit coupling", "program": "our DFT code"}, "notes": ["The remaining notes are on the crystal's structure and ground state.", "Nd is calculated as trivalent, with its 4f electrons held in the core, so their moment and levels are left out. Its PAW file is pslibrary's, regenerated with an added f projector that was set by agreement with VASP.", "Beside the open 4f shell of trivalent Ce, Eu or Yb, the gap in r²SCAN+rVV10 usually opens at the 4f levels, and was 4 to 8 times too narrow in our tests on five oxides.", "r²SCAN+rVV10 can choose the wrong magnetic order, or give one to a crystal that really has none."], "caution": "Some of these results are doubtful; see the notes after them.", "structure": {"cell": {"a": 4.295, "c": 8.934}, "sites": [["Ce", "1a", 0, 0, 0], ["Nd", "1b", "1/3", "2/3", 0.3776], ["Ge", "1c", "2/3", "1/3", 0.1897], ["Cl", "1a", 0, 0, 0.5481], ["Cl", "1b", "1/3", "2/3", 0.8304]], "relaxed_in": "r²SCAN+rVV10", "starting_structure": "a calculated one from the Open Quantum Materials Database"}, "values": {"refractive_index_at_589_nm": null, "onset_of_direct_absorption_at_1_per_μm_eV": null}, "ground_state": {"method": "r²SCAN+rVV10", "program": "our DFT code", "energy_above_hull_meV_per_atom": 0, "magnetic_order_without_the_4f_moments_of_Nd": "antiferromagnetic"}, "notes_on_the_results": {"notes": ["The unshifted direct gap is under 0.15 eV. The dipoles grow as one over that gap, and a shift doesn't shrink them, so the absorption near the edge can be far too high. So none of the figures in these notes is given as a value.", "Optical spectrum by independent particles, in our DFT code with r²SCAN+rVV10, without excitons, local fields, phonons or spin–orbit coupling. Every transition is moved up by 0.44 eV, which makes the least direct gap 0.57 eV, as in HSE06. That is also its band gap.", "The transition across r²SCAN+rVV10's least direct gap is weak: its Kane energy 2|p|²/m is 0.01 eV, as a mean over polarisations. The first one at that point whose mean Kane energy is 1 eV or more lies 0.52 eV higher.", "Averaged over polarisations, absorption reaches 1 per μm (10⁴ cm⁻¹) at 0.67 eV, which is 0.10 eV above the band gap of 0.57 eV, and 10 per μm at 1.17 eV. At 589 nm (2.10 eV) it is 25 per μm.", "Some polarisation reaches 1 per μm at 0.64 eV, and at 1.50 eV all of them do, a spread of 0.86 eV. By axis, it is first reached at 0.65 eV across c and 1.50 eV along c. In between, the strongest absorption falls back to 1.8 per μm, at 1.03 eV.", "Up to 8 eV, the mean ε₂, smoothed by 0.1 eV, has peaks of 11 at 1.4 eV, 7.9 at 5.2 eV and 6.9 at 7.1 eV.", "With the ions held, the mean permittivity is 10.75 in the static limit, for a long-wave index of 3.28 and a birefringence of 0.740. At 589 nm the mean refractive index is 2.64 (2.43 across c and 3.13 along c), with a birefringence of 0.720. That photon's energy lies above the direct gap, so the index there is the real part of a complex one, and can change fast with the wavelength. The mean index doesn't rise from 656 nm to 486, where it is 2.92 and 2.25, so it has no Abbe number.", "Sunlight (AM1.5G) offers 63.9 mA/cm² above the band gap of 0.57 eV, of which a film 500 nm thick on a mirror, with no reflection at its front, absorbs 57.9. With only the radiative loss of a perfect absorber with that gap, the film's efficiency would be 16.0%.", "The shift exceeds the gap that it corrects, so the strength of the absorption near the edge is uncertain. In a magnet one shift for all transitions is crude, and those within an ion's own shell, which colour many such crystals, are missing. Local fields would lower the index and the absorption most for light polarised perpendicular to its layers. The 4f electrons of Nd are held in the core, so every transition from or to them is missing. r²SCAN+rVV10 misplaces the f levels of Ce, so the transitions from or to them are unreliable.", "The order of its spins splits polarisations that the given structure makes alike, so the spread of the onsets is unsure, and the birefringence may owe something to that order.", "The remaining notes are on the crystal's structure and ground state.", "The crystal's relaxation moved far from the starting structure.", "r²SCAN leaves the 4f electron of trivalent Ce at the Fermi level, which can make an insulator a metal. A partly filled 4f shell has several states in r²SCAN, and a calculation can end in one that is up to 0.1 eV per atom above the lowest. Nd is really divalent in salts such as its diiodide, but is held trivalent here. So this crystal may really lie above a mixture that holds Nd²⁺."], "on_the_method": {"known_error": "Our tests don't cover a spectrum that fails its checks."}}, "run_times": {"this_property": ["Our DFT code, HSE06 single point with band energies, 3 runs (20 atoms, 18 k-points, spin-polarised): from 12 min to 14 min (both of those: bands at 7 k-points) on 32 vCPUs (AMD EPYC), summing to 39 min.", "Our DFT code, PBEsol+U single point, 2 runs (20 atoms, 6 k-points, spin-polarised): 18 to 80 s each on 4 vCPUs (AMD EPYC).", "Our DFT code, PBEsol+U search for the lowest filling of the orbitals (20 atoms, 6 k-points, spin-polarised, light settings): 58 s on 4 vCPUs (AMD EPYC).", "Our DFT code, r²SCAN+rVV10 single point with independent-particle optics, with its SCF unconverged (20 atoms, 216 k-points, 169 empty bands, spin-polarised): 45 min on 16 vCPUs (Intel Xeon).", "Our DFT code, r²SCAN+rVV10 single point with independent-particle optics, 2 runs (20 atoms, 216 k-points, spin-polarised): 27 min (1 k-point for the optics, 94 empty bands) and 2.5 h (169 empty bands, k·p interpolation between the k-points) on 16 vCPUs (Intel Xeon).", "Together these used 80 vCPU-hours."]}}